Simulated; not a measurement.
{"material": "amorphous Hf₀.₈Si₀.₂O₂ on GaAs", "family": "amorphous insulators on silicon, germanium and other cubic channels", "design": {"channel": "GaAs", "host": "Hf", "guest": "Si", "share": 0.2, "nitrogen": 0}, "what": "one cell of amorphous Hf₀.₈Si₀.₂O₂", "formula": "Hf28O70Si7", "method": "Quenched from the melt with the learned potential PET-MAD, which also gave the vibrations, and relaxed with its cell in r²SCAN (our DFT code). The gap with vibrations is from one snapshot, so its difference from the gap at rest is noisy. A gap is at Γ. It passes over one filled level for every 20 anions, and up to as many empty ones that are spread over fewer than ten atoms. The optical permittivity is from r²SCAN in VASP.", "check_against_measurements": {"summary": "This method failed its check, against internal photoemission from one group on 12 channels and photoemission from seven groups on silicon. Between channels, a change in the insulator's conduction edge over the channel's valence edge was 0.68 eV off (root mean square), where 0.5 was allowed and predicting no change gives 0.70. A change of insulator was 0.69 eV off for electrons, against 0.64, and 0.87 for holes, against 0.92. Without silica, both were about twice as far off as predicting no change. Against internal photoemission, the conduction edges of insulators other than silica lay 0.5 eV too low on silicon, on average, and 0.5 eV too high on germanium. Barriers for holes were 0.7 eV too high on average, and Al₂O₃'s and HfO₂'s on silicon 0.9 to 2.3 eV too high. Nine of the alloy channels weren't compared, SiGe among them. The channel's gap, which the barrier for electrons subtracts, is unchecked, as are the density, the permittivity and the bonds.", "properties": {}}, "caveats": ["By our own rule, a cell is partly crystallised if its cations' strongest Bragg peak is over half a perfect crystal's. Glassy ones have 0.15 to 0.4 of it, and some lie between.", "The hybrid's gaps of these glasses can miss those of real films by about 2 eV either way. Silica's is 9.9 eV against a measured 8.9 (Afanas'ev and Stesmans, 2000)."], "quench_ps": 13.8, "partly_crystallised": false, "density_g_cm3": 6.947, "optical_permittivity_zz": 3.291, "gap_ev": {"r2scan": 4.619, "hse06": 5.757, "dielectric_dependent_pbe0": 7.048, "dielectric_dependent_pbe0_with_vibrations": 6.89}, "cations": {"Hf": {"anions_around": 6.107, "median_bond_angstrom": 2.1}, "Si": {"anions_around": 4.0, "median_bond_angstrom": 1.634}}, "largest_force_left_ev_angstrom": 0.066, "structure_from_learned_potential": {"lattice_angstrom": [[11.527, 0.0, 0.0], [0.0, 11.527, 0.0], [0.0, 0.0, 11.527]], "sites_fractional": [["Hf", 0.0166, 0.8173, 0.2953], ["O", 0.2844, 0.2463, 0.9148], ["O", 0.4124, 0.7406, 0.727], ["Hf", 0.838, 0.5115, 0.6904], ["O", 0.7824, 0.0839, 0.1187], ["O", 0.53, 0.1091, 0.3782], ["O", 0.2724, 0.0129, 0.2526], ["O", 0.1198, 0.8805, 0.8734], ["O", 0.8072, 0.5987, 0.0666], ["O", 0.2183, 0.6194, 0.168], ["O", 0.7068, 0.9807, 0.2879], ["O", 0.4947, 0.9684, 0.1903], ["O", 0.8586, 0.2872, 0.4806], ["O", 0.2669, 0.6138, 0.565], ["Si", 0.1997, 0.5881, 0.3056], ["Hf", 0.4811, 0.7959, 0.5645], ["Si", 0.5127, 0.454, 0.9366], ["O", 0.1699, 0.7244, 0.3519], ["Hf", 0.9954, 0.2781, 0.5818], ["Hf", 0.7111, 0.3451, 0.4199], ["O", 0.7126, 0.2009, 0.7851], ["Hf", 0.5768, 0.3026, 0.6993], ["Hf", 0.1714, 0.7876, 0.5274], ["O", 0.5181, 0.384, 0.4138], ["O", 0.8513, 0.8055, 0.6842], ["O", 0.4274, 0.3926, 0.6525], ["O", 0.327, 0.1229, 0.492], ["Hf", 0.2825, 0.7953, 0.8269], ["O", 0.4261, 0.1888, 0.7088], ["O", 0.9774, 0.4589, 0.5706], ["O", 0.8868, 0.1447, 0.894], ["O", 0.6858, 0.9621, 0.8745], ["Hf", 0.7239, 0.8067, 0.814], ["Hf", 0.5848, 0.8345, 0.2893], ["O", 0.2538, 0.7008, 0.9636], ["Si", 0.229, 0.737, 0.095], ["O", 0.9066, 0.8451, 0.4318], ["O", 0.3436, 0.0648, 0.0407], ["O", 0.517, 0.3222, 0.8746], ["Hf", 0.2198, 0.0791, 0.904], ["Hf", 0.0088, 0.9103, 0.0097], ["O", 0.9244, 0.673, 0.2846], ["Hf", 0.0041, 0.782, 0.7565], ["Hf", 0.1969, 0.0991, 0.3818], ["Hf", 0.608, 0.1227, 0.2125], ["Si", 0.8354, 0.012, 0.2326], ["O", 0.1029, 0.806, 0.1184], ["Hf", 0.4795, 0.5642, 0.3819], ["O", 0.584, 0.1618, 0.0338], ["O", 0.2069, 0.1381, 0.7356], ["Si", 0.8571, 0.2025, 0.7694], ["Hf", 0.398, 0.5637, 0.687], ["Hf", 0.955, 0.0016, 0.511], ["Hf", 0.2881, 0.3083, 0.7387], ["O", 0.7812, 0.9873, 0.5469], ["O", 0.9134, 0.9076, 0.1706], ["O", 0.6437, 0.4839, 0.9746], ["O", 0.8155, 0.6182, 0.5547], ["O", 0.0853, 0.0608, 0.0077], ["O", 0.9036, 0.3337, 0.7401], ["O", 0.0664, 0.1439, 0.4915], ["O", 0.4703, 0.546, 0.8438], ["O", 0.3189, 0.8812, 0.5653], ["O", 0.7979, 0.4842, 0.3527], ["O", 0.7835, 0.6006, 0.8283], ["O", 0.6357, 0.785, 0.6616], ["O", 0.3198, 0.5271, 0.3409], ["O", 0.6609, 0.7607, 0.1642], ["Hf", 0.1267, 0.5391, 0.6471], ["O", 0.9189, 0.0589, 0.3326], ["O", 0.0548, 0.8969, 0.6218], ["O", 0.6023, 0.8825, 0.4645], ["O", 0.0909, 0.5102, 0.3462], ["O", 0.8986, 0.8339, 0.8986], ["O", 0.2515, 0.2497, 0.3259], ["O", 0.4322, 0.4159, 0.0458], ["O", 0.9967, 0.6012, 0.7527], ["O", 0.6984, 0.2461, 0.2863], ["O", 0.3267, 0.8377, 0.1186], ["O", 0.9217, 0.1326, 0.6638], ["O", 0.6468, 0.7185, 0.9369], ["O", 0.456, 0.2254, 0.2022], ["O", 0.7051, 0.7209, 0.3756], ["Hf", 0.7606, 0.7917, 0.5261], ["Hf", 0.4166, 0.248, 0.3714], ["O", 0.6323, 0.2242, 0.552], ["O", 0.505, 0.6155, 0.5523], ["O", 0.5883, 0.55, 0.2549], ["O", 0.5104, 0.9877, 0.631], ["Hf", 0.4271, 0.2458, 0.0256], ["O", 0.3286, 0.964, 0.818], ["Hf", 0.6233, 0.052, 0.5193], ["Hf", 0.7431, 0.6218, 0.2283], ["Si", 0.7214, 0.6006, 0.9576], ["Hf", 0.725, 0.1039, 0.9463], ["O", 0.4557, 0.746, 0.3764], ["O", 0.1729, 0.7311, 0.7122], ["O", 0.1098, 0.929, 0.4101], ["O", 0.0444, 0.6667, 0.5333], ["Hf", 0.3461, 0.0452, 0.6528], ["O", 0.6886, 0.4264, 0.6571], ["O", 0.2524, 0.4867, 0.7654], ["Si", 0.3576, 0.9725, 0.1514], ["Hf", 0.9422, 0.5618, 0.4241], ["O", 0.1567, 0.3488, 0.6275]]}, "structure_after_r2scan": {"lattice_angstrom": [[11.532, 0.013, 0.061], [0.013, 11.416, 0.322], [0.061, 0.322, 11.475]], "sites_fractional": [["Hf", 0.0171, 0.8153, 0.2981], ["O", 0.2833, 0.2396, 0.9054], ["O", 0.4076, 0.7374, 0.7257], ["Hf", 0.8417, 0.5054, 0.7053], ["O", 0.7739, 0.0799, 0.1173], ["O", 0.5264, 0.1274, 0.3748], ["O", 0.2794, 0.0159, 0.2588], ["O", 0.1179, 0.8881, 0.8737], ["O", 0.8047, 0.581, 0.0734], ["O", 0.2116, 0.6153, 0.1756], ["O", 0.7035, 0.9962, 0.3047], ["O", 0.4969, 0.9655, 0.1944], ["O", 0.8826, 0.3384, 0.4654], ["O", 0.2681, 0.6227, 0.5686], ["Si", 0.1987, 0.5852, 0.3163], ["Hf", 0.4757, 0.8028, 0.5623], ["Si", 0.5149, 0.4469, 0.9303], ["O", 0.1715, 0.7237, 0.3538], ["Hf", 0.0028, 0.2808, 0.5839], ["Hf", 0.713, 0.3424, 0.404], ["O", 0.7145, 0.1868, 0.7875], ["Hf", 0.5822, 0.2937, 0.6958], ["Hf", 0.167, 0.787, 0.5279], ["O", 0.5327, 0.3976, 0.3906], ["O", 0.8471, 0.7881, 0.6895], ["O", 0.4347, 0.3911, 0.643], ["O", 0.3238, 0.138, 0.486], ["Hf", 0.2797, 0.7943, 0.8234], ["O", 0.4316, 0.1827, 0.706], ["O", 0.9826, 0.461, 0.596], ["O", 0.8839, 0.0984, 0.8871], ["O", 0.6656, 0.9443, 0.8761], ["Hf", 0.7169, 0.7925, 0.8181], ["Hf", 0.5908, 0.8245, 0.2873], ["O", 0.2562, 0.706, 0.9701], ["Si", 0.2242, 0.738, 0.1008], ["O", 0.9009, 0.8482, 0.4274], ["O", 0.3433, 0.0573, 0.0399], ["O", 0.5167, 0.3169, 0.8684], ["Hf", 0.221, 0.0712, 0.9], ["Hf", 0.0009, 0.9215, 0.0058], ["O", 0.9263, 0.6677, 0.2936], ["Hf", 0.9984, 0.7804, 0.7643], ["Hf", 0.1965, 0.1082, 0.3757], ["Hf", 0.6058, 0.1274, 0.2079], ["Si", 0.8324, 0.0191, 0.2387], ["O", 0.0977, 0.808, 0.1159], ["Hf", 0.4824, 0.5817, 0.3799], ["O", 0.5774, 0.1518, 0.0266], ["O", 0.2079, 0.1358, 0.7284], ["Si", 0.8586, 0.1811, 0.7695], ["Hf", 0.4033, 0.5615, 0.6839], ["Hf", 0.9524, 0.0035, 0.506], ["Hf", 0.2937, 0.3046, 0.7317], ["O", 0.7807, 0.9801, 0.5514], ["O", 0.925, 0.9259, 0.18], ["O", 0.6425, 0.4648, 0.9829], ["O", 0.8167, 0.6053, 0.5591], ["O", 0.0884, 0.0665, 0.0068], ["O", 0.9089, 0.3149, 0.7492], ["O", 0.0654, 0.1506, 0.4858], ["O", 0.4869, 0.5463, 0.8341], ["O", 0.3109, 0.8874, 0.5677], ["O", 0.7777, 0.4954, 0.3421], ["O", 0.7791, 0.5975, 0.8371], ["O", 0.6314, 0.7823, 0.6645], ["O", 0.3235, 0.5281, 0.3519], ["O", 0.7198, 0.8066, 0.1748], ["Hf", 0.1276, 0.5438, 0.657], ["O", 0.9082, 0.0774, 0.3362], ["O", 0.0465, 0.8938, 0.6215], ["O", 0.6034, 0.8799, 0.458], ["O", 0.0921, 0.5033, 0.3628], ["O", 0.8932, 0.8325, 0.9021], ["O", 0.25, 0.2586, 0.3079], ["O", 0.4223, 0.4109, 0.0323], ["O", 0.9965, 0.5972, 0.7672], ["O", 0.7057, 0.2502, 0.2715], ["O", 0.3232, 0.8329, 0.1337], ["O", 0.9166, 0.1285, 0.6526], ["O", 0.6417, 0.7047, 0.9532], ["O", 0.4558, 0.232, 0.1932], ["O", 0.7018, 0.7122, 0.3874], ["Hf", 0.7598, 0.7844, 0.5301], ["Hf", 0.413, 0.2646, 0.3581], ["O", 0.6515, 0.2247, 0.5455], ["O", 0.5094, 0.6178, 0.5501], ["O", 0.5722, 0.6372, 0.2385], ["O", 0.5098, 0.9885, 0.6129], ["Hf", 0.4215, 0.2387, 0.0174], ["O", 0.3331, 0.9604, 0.8145], ["Hf", 0.6301, 0.0497, 0.5012], ["Hf", 0.7582, 0.6432, 0.225], ["Si", 0.7168, 0.585, 0.9667], ["Hf", 0.714, 0.0809, 0.9449], ["O", 0.4436, 0.7586, 0.3864], ["O", 0.1663, 0.7283, 0.7168], ["O", 0.1046, 0.9323, 0.4057], ["O", 0.0433, 0.6624, 0.5324], ["Hf", 0.3471, 0.0466, 0.6464], ["O", 0.6917, 0.4225, 0.6819], ["O", 0.2602, 0.4792, 0.7662], ["Si", 0.3591, 0.9674, 0.1578], ["Hf", 0.9326, 0.5356, 0.4327], ["O", 0.1617, 0.3501, 0.6232]]}, "run_times": ["r²SCAN and HSE06 on the channel's crystal in our DFT code (8 atoms): 46 s on 16 vCPUs (Intel Xeon).", "melt, quench and vibrations of the glass with PET-MAD, 6 runs (105 atoms): 2,193 to 2,435 s each on 4 vCPUs (AMD EPYC).", "r²SCAN relaxation of the glass in our DFT code, 6 runs (105 atoms): 224 to 977 s each on 16 vCPUs (AMD EPYC, Intel Xeon).", "levels of the glass in our DFT code, once with HSE06 and twice with dielectric-dependent PBE0, 6 runs (105 atoms): 405 to 776 s each on 16 vCPUs (AMD EPYC, Intel Xeon).", "melt and quench of the insulator on the channel with PET-MAD, 10 runs (235 atoms): 507 to 1,144 s each on 16 vCPUs (AMD EPYC, Intel Xeon).", "r²SCAN relaxation of the stack in our DFT code, 10 runs (235 atoms): 318 to 927 s each on 16 vCPUs (AMD EPYC, Intel Xeon)."]}